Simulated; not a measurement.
{"formula": "CsLiCd2Cl6", "space_group": "C2/c", "property": "orbital make-up of the electronic states", "method": {"name": "r²SCAN+rVV10, with Löwdin's projections of the states", "program": "our DFT code", "known_error": "In our tests on 61 crystals, our DFT code and VASP agreed within 0.05 eV on a centre and 1 point on a share nine times in ten, but another choice of orbitals often changes a share by 10 to 60% of itself, and typically moves a centre by 0.1 eV, or by 0.3 for an early metal's d and 0.7 for a metal's p."}, "notes": ["Our DFT code projects the states on free atoms' orbitals, made orthogonal by Löwdin's method, and our own script averages over energy, so counts and shares are approximate.", "A shell's centre is the mean energy of the middle 80% of its filled states, over all its element's atoms, and its marks are the means around their 10% and 90% points. Its count includes its share of the bonds, so a formally empty shell has one too.", "In our tests against measurement (in arXiv:1505.05245 and arXiv:2007.11150), r²SCAN put the d states of Zn and Cd 1.6 to 3.2 eV too high.", "Energies are from the valence-band top, and states are counted down to −17 eV. A shell may have gaps between its marks, so its centre is a mean and needn't be a level. Weight in a distant band can pull a mark far out, and the centre too.", "The shares of the highest filled and the lowest empty state are means over any states that are degenerate with them. Those within 0.3 eV can differ, since a flatter band nearby can outweigh that state.", "The empty d shell of Cs isn't projected on, so the other atoms' shares take in part of that weight.", "These states are calculated without spin–orbit coupling, which would split Cs 5p.", "The remaining notes are on the crystal's structure and ground state.", "The gap of a halide in r²SCAN+rVV10 is typically 25 to 35% too narrow, by our tests."], "caution": "Some of these results are doubtful; see the notes after them.", "values": {"filled_shells": {"Cs 5p": {"electrons_per_atom": 6.0, "centre_eV": -5.67, "lower_mark_eV": -5.7, "upper_mark_eV": -5.4}, "Cd 4d": {"electrons_per_atom": 10.0, "centre_eV": -6.62, "lower_mark_eV": -6.8, "upper_mark_eV": -6.1}, "Cl 3p": {"electrons_per_atom": 5.7, "centre_eV": -1.14, "lower_mark_eV": -3.0, "upper_mark_eV": -0.2}}, "shares_within_0.3_eV_of_the_valence_band_top_percent": {"Cl 3p": 96, "Cd 4d": 3, "the rest": 1}, "shares_within_0.3_eV_of_the_conduction_band_bottom_percent": {"Cl 3p": 16, "the rest": 84}, "shares_of_the_highest_filled_state_percent": {"Cl 3p": 95, "Cd 4d": 4, "the rest": 1}, "shares_of_the_lowest_empty_state_percent": {"Cl 3p": 13, "the rest": 87}}, "structure": {"cell": {"a": 11.699, "b": 15.621, "c": 7.721, "beta": 112.67}, "sites": [["Cs", "4e", 0, 0.1037, 0.25], ["Li", "4e", 0, 0.8055, 0.25], ["Cd", "8f", 0.1284, 0.4135, 0.1408], ["Cl", "8f", 0.0908, 0.2643, 0.0365], ["Cl", "8f", 0.1406, 0.0868, 0.7275], ["Cl", "8f", 0.1195, 0.4406, 0.4745]], "relaxed_in": "r²SCAN+rVV10", "starting_structure": "a calculated one from the Alexandria database"}, "ground_state": {"method": "r²SCAN+rVV10", "program": "our DFT code", "energy_above_hull_meV_per_atom": 116, "magnetic_order": "none"}, "notes_on_the_results": {"notes": ["The highest energy at which Cs 5p holds most of the states is −5.58 eV, and the next band begins 1.75 eV above that.", "The rest of the states lies in shells that aren't named, such as most elements' outer s, or in no orbital, as between the atoms. At the conduction-band bottom it is so large that the named shells are a poor description. Most metals' empty p shells aren't projected on, so their neighbours' counts and shares take in part of that weight.", "The remaining notes are on the crystal's structure and ground state.", "The crystal's relaxation moved far from the starting structure."]}, "run_times": {"this_property": ["Our DFT code, r²SCAN+rVV10 single point with density of states (20 atoms, 36 k-points, 392-point k-mesh for the density of states): 7.2 min on 16 vCPUs (Intel Xeon)."]}}